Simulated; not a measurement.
{"formula": "Ti4Ni2O", "space_group": "Fd-3m", "property": "relaxed structure and ground state", "method": {"name": "AM05", "program": "VASP 6.6.1", "in_general": "The crystal is relaxed with density functional theory in VASP, a plane-wave PAW code, using AM05, a GGA functional, with spin. DFT starts from a learned potential's guess (PET-MAD or PET-OMat) where that lies near the starting structure, and from the starting structure too where the guess goes far. A few collinear magnetic orders are tried wherever a moment survives, and the relaxation keeps the starting symmetry unless such an order lowers it. All this is at 0 K, for perfectly ordered crystals, without zero-point energy, spin–orbit coupling, a Hubbard U or long-range dispersion forces. VASP gives the energies, forces and stresses, and our own optimiser moves the atoms and the cell, with the stress corrected for the finite cutoff."}, "structure": {"origin_choice": 2, "cell": {"a": 11.176}, "sites": [["Ti", "16c", 0, 0, 0], ["Ti", "48f", 0.4423, 0.125, 0.125], ["Ni", "32e", 0.211, 0.211, 0.211], ["O", "16d", 0.5, 0.5, 0.5]], "relaxed_in": "AM05", "starting_structure": "a measured one from the Crystallography Open Database", "before_relaxation": {"space_group": "Fd-3m", "origin_choice": 2, "cell": {"a": 11.328}, "sites": [["Ti", "16c", 0, 0, 0], ["Ti", "48f", 0.437, 0.125, 0.125], ["Ni", "32e", 0.209, 0.209, 0.209], ["O", "16d", 0.5, 0.5, 0.5]]}}, "values": {"volume_Å3_per_atom": 12.46, "density_g_per_cm3": 6.18, "band_gap_eV": 0.0, "magnetic_order": "none"}, "measured": ["Measured at an unlisted temperature: a = 11.328 Å (Transactions of the Metallurgical Society of AIME 227, 674, 1963; COD 1527849). The relaxed volume is 4.0% smaller. In the measured cell, the relaxed fractional coordinates put every atom within 0.06 Å of its measured place."], "notes_on_the_results": {"notes": ["Relaxed Ti₄Ni₂O: space group Fd-3m, 28 atoms in the primitive cell, 12.46 Å³ per atom, 6.18 g/cm³", "Neighbours: Ti1 has 6 Ni at 2.44 Å and 6 Ti at 2.92 Å [icosahedron]. Ti2 has 2 O at 2.08 Å (144° apart), 4 Ni (2 at 2.60 and 2 at 2.92 Å) and 10 Ti (4 at 2.89, 2 at 2.92 and 4 at 2.99 Å). Ni has 9 Ti (3 at 2.44, 3 at 2.60 and 3 at 2.92 Å) and 3 Ni at 2.72 Å. O has 6 Ti at 2.08 Å [OTi₆ octahedron].", "Elemental O couldn't be calculated in AM05, so there is no formation energy.", "Magnetism: no moments. No lower state came from starting with parallel or opposed spins. The first, coarse run had moments, which died in the relaxation.", "Band gap (AM05): none, so it is a metal. The density of states at the Fermi level, averaged over about 0.1 eV, is 1.35 per eV per atom."]}, "run_times": {"this_calculation": ["VASP, AM05 single point, 11 runs: from 1.7 min (28 atoms, 4×4×4 k-mesh, light settings) to 33 min (56 atoms, 32 k-points, spin-polarised, light settings) on 32 vCPUs, summing to 89 min.", "The learned potential PET-OMat, finite-difference Hessian to precondition DFT's relaxation, 2 runs (28 atoms): 10 to 14 s each on 4 vCPUs (AMD EPYC).", "VASP, AM05 relaxation, 2 runs (28 atoms, 4×4×4 k-mesh, spin-polarised): 16 min (6 steps) and 25 min (4 steps) on 32 vCPUs.", "VASP, AM05 single point with band energies (28 atoms, 5×5×5 k-mesh, bands at 32 k-points): 13 min on 32 vCPUs (Intel Xeon).", "Together these used 77 vCPU-hours."]}}